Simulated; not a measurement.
{"formula": "Sr2VS4", "space_group": "Pnn2", "property": "electric field gradients and quadrupole couplings", "method": {"name": "r²SCAN+rVV10", "program": "dft", "known_error": "In our tests on 74 crystals, none a known magnet or with a U, 83 quadrupole couplings lay typically 10% from the measured ones, but small ones can be far off, and in four salts with nearly degenerate d orbitals Fe's Mössbauer splittings were mostly 1.6 to 3 times too large."}, "notes": ["The gradients are for atoms at rest. Vzz is the tensor's principal value of largest size. A coupling is the size of eQVzz/h, for the isotope's tabulated quadrupole moment Q (Stone, IAEA, INDC(NDS)-0833, 2021). A site's number counts its element's sites in the structure's order.", "The gradients are those of the magnetic state, whose order, uneven filling of the orbitals or slight distortion can give a site a gradient or an asymmetry that the structure's symmetry forbids. Where it makes a site's atoms differ, the largest is given. An NQR line leaves out the hyperfine field of that order, which would split it.", "The remaining notes are on the crystal's structure and ground state.", "Without a U, the gap in r²SCAN+rVV10 of a compound with moments on an open d shell can be several times too narrow.", "r²SCAN+rVV10 can choose the wrong magnetic order, or give one to a crystal that really has none."], "caution": "Some of these results are doubtful; see the notes after them.", "structure": {"cell": {"a": 9.695, "b": 10.181, "c": 7.206}, "sites": [["Sr", "2a", 0, 0, 0], ["Sr", "2b", 0, 0.5, 0.449], ["Sr", "4c", 0.2456, 0.1903, 0.527], ["V", "4c", 0.2447, 0.7751, 0.5187], ["S", "4c", 0.0605, 0.784, 0.3365], ["S", "4c", 0.0666, 0.2761, 0.8515], ["S", "4c", 0.2388, 0.5817, 0.6611], ["S", "4c", 0.2403, 0.9313, 0.7353]], "relaxed_in": "r²SCAN+rVV10", "starting_structure": "a calculated one from the Open Quantum Materials Database"}, "values": {"sites": {"Sr1": {"Vzz_1e21_V_per_m2": -5.78, "asymmetry": 0.09, "isotope": "87Sr", "quadrupole_coupling_size_MHz": 42.7, "highest_NQR_line_MHz": 7.1}, "Sr2": {"Vzz_1e21_V_per_m2": -7.2, "asymmetry": 0.11, "isotope": "87Sr", "quadrupole_coupling_size_MHz": 53.1, "highest_NQR_line_MHz": 8.84}, "Sr3": {"Vzz_1e21_V_per_m2": -7.55, "asymmetry": 0.06, "isotope": "87Sr", "quadrupole_coupling_size_MHz": 55.7, "highest_NQR_line_MHz": 9.28}, "V": {"Vzz_1e21_V_per_m2": 6.64, "asymmetry": 0.25, "Vzz_axis": "at 53° to its shortest bond (to S)", "isotope": "51V", "quadrupole_coupling_size_MHz": 8.35, "highest_NQR_line_MHz": 1.78}, "S1": {"Vzz_1e21_V_per_m2": -1.67, "asymmetry": 0.23, "isotope": "33S", "quadrupole_coupling_size_MHz": 2.8, "highest_NQR_line_MHz": 1.41}, "S2": {"Vzz_1e21_V_per_m2": -1.46, "asymmetry": 0.88, "isotope": "33S", "quadrupole_coupling_size_MHz": 2.45, "highest_NQR_line_MHz": 1.37}, "S3": {"Vzz_1e21_V_per_m2": 3.41, "asymmetry": 0.76, "isotope": "33S", "quadrupole_coupling_size_MHz": 5.73, "highest_NQR_line_MHz": 3.13}, "S4": {"Vzz_1e21_V_per_m2": 1.5, "asymmetry": 0.94, "isotope": "33S", "quadrupole_coupling_size_MHz": 2.51, "highest_NQR_line_MHz": 1.43}}}, "ground_state": {"method": "r²SCAN+rVV10", "program": "dft", "energy_above_hull_meV_per_atom": 92, "magnetic_order": "ferromagnetic", "kind_of_order_is_decided_in_this_method": false}, "notes_on_the_results": {"notes": ["By Löwdin's projections, V's d orbitals hold 3.63 electrons, and dxy + dx²−y² − (dxz + dyz)/2 − dz² is +0.47, with z along the axis of Vzz. These counts move charge from anions to cations, so they compare only between sites with like neighbours, and to about 0.03 electron. A positive imbalance makes Vzz more positive, but uneven p orbitals, which aren't counted, often outweigh it.", "Where the asymmetry is near 1, Vzz's sign and axis say little.", "The remaining notes are on the crystal's structure and ground state.", "The crystal's relaxation began in space group Ama2 with 14 atoms in the primitive cell, and didn't keep that symmetry."]}, "run_times": {"this_property": ["r²SCAN+rVV10 single point with electric field gradients (56 atoms, 4×4×4 k-mesh, spin-polarised): 5.9 min on 16 vCPUs (AMD EPYC).", "r²SCAN+rVV10 single point (56 atoms, 4×4×4 k-mesh, spin-polarised): 8.2 min on 16 vCPUs (AMD EPYC).", "Together these used 3.8 vCPU-hours."]}}